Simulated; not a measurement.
{"formula": "TlAgTe", "space_group": "Pnma", "property": "point defect", "of": {"defect": "Pb on Tl's site"}, "method": {"name": "r²SCAN+rVV10 supercell at one k-point, searched from several starting structures in PBEsol, corrected for its size, and set against HSE06's band edges", "program": "VASP 6.6.1, with our DFT code for the band edges and the permittivity, and pydefect 0.10.1 for the correction"}, "notes": ["Charges from +1 to −3 were calculated, in a supercell of 48 atoms whose images lie 11.7 Å apart. There, at one mean-value k-point, away from Γ, VASP relaxed 21 defect structures with PBEsol, and then, with r²SCAN+rVV10, the best at each charge that the defect held. A relaxation stops, often at its first step in the second functional, once it is predicted to gain under 4 meV more in the first or 8 meV in the second, and that gain is counted. One that runs out of steps may have up to 50 meV left. The size correction (after Kumagai and Oba) uses a static permittivity of 30 to 44 by axis.", "Only the nearest neighbours are listed, so longer bonds may be left out.", "The remaining notes are on the crystal's structure and ground state.", "r²SCAN+rVV10 puts Cu's and Ag's filled d levels too high, so such a compound's gap is typically 0.6 to 1.1 eV too narrow, and can close.", "With spin–orbit coupling a gap in r²SCAN+rVV10 is usually too narrow, so it needn't be nearer the real one than the gap without."], "caution": "Some of these results are doubtful; see the notes after them.", "structure": {"cell": {"a": 8.696, "b": 4.885, "c": 7.823}, "sites": [["Tl", "4c", 0.0144, 0.25, 0.1761], ["Ag", "4c", 0.335, 0.25, 0.916], ["Te", "4c", 0.1842, 0.25, 0.6013]], "relaxed_in": "r²SCAN+rVV10", "starting_structure": "a measured one from the Crystallography Open Database"}, "values": {"host_band_gap_eV": 1.08, "stable_charges": [1, 0], "transition_levels": [{"charges": "+1/0", "above_valence_band_eV": 1.08, "below_conduction_band_eV": 0.0, "kind": "shallow donor"}], "formation_energy_with_fermi_level_at_valence_band_top_eV": {"+1": 0.15, "0": 1.24, "-1": 2.35}, "formation_energy_with_fermi_level_in_mid_gap_eV": 0.69, "growth_for_these_energies": {"favours_the_defect": "most", "chemical_potentials_from_elements_at_0_K_eV": {"Pb": -0.56, "Tl": -0.3}, "in_equilibrium_with": ["elemental Ag", "solid PbTe from the Materials Project"]}}, "ground_state": {"method": "r²SCAN+rVV10", "program": "our DFT code", "energy_above_hull_meV_per_atom": 0, "magnetic_order": "none"}, "repeats": [{"of": "the study of a defect", "report": ["With r²SCAN+rVV10, our DFT code recomputed the charge states that are stable or nearly so, on VASP's structures, with its own PAW files and elemental energies. The conditions of growth, the permittivity and HSE06's shift of the band edges weren't recomputed. Our DFT code's orbitals weren't examined, so VASP's runs decide which states count, and which of them move with a band edge. VASP's values are in brackets. Counting from the valence-band top, it has (+1/0) shallow, under 0.01 eV from the conduction-band bottom by a hydrogen-like model (shallow, under 0.01 eV from the conduction-band bottom by a hydrogen-like model). The defect's formation energy in mid-gap is 0.69 eV (0.69 eV). A shallow level comes from our DFT code's own mass, but the search for a deeper state wasn't repeated.", "VASP finds no acceptor level, and the states that our DFT code repeated give none. A shallow level is a hydrogen-like estimate from our DFT code's own mass, and the search for a deeper state wasn't repeated."], "run_times": {"this_calculation": ["Our DFT code, r²SCAN+rVV10 single point, 5 runs (48 atoms, 1 k-point): from 48 s to 2.1 min (spin-polarised) on 4 vCPUs (Intel Xeon), summing to 6.9 min.", "pydefect, finite-size charge corrections, 3 runs: 2 s each on 4 vCPUs (AMD EPYC), summing to 6 s.", "Our DFT code, r²SCAN+rVV10 single point with band energies (12 atoms, 72 k-points, bands at 4 k-points): 29 s on 4 vCPUs (Intel Xeon).", "Our DFT code, r²SCAN+rVV10 single point with band energies (12 atoms, 72 k-points, bands at 26 k-points): 12 s on 16 vCPUs (Intel Xeon).", "Together these used 33 vCPU-minutes."]}}], "notes_on_the_results": {"notes": ["Aligned by the mean electrostatic potential, HSE06's valence-band top lies 0.23 eV below r²SCAN+rVV10's, and its conduction-band bottom 0.03 eV above r²SCAN+rVV10's, whose gap is 0.83 eV with the supercell's settings. These values leave out spin–orbit coupling, which narrows the ground state's gap by 0.25 eV. Unless it is said below, a deep level stays put while those edges move, so its depth changes by that edge's shift.", "The level (+1/0) is shallow: no deeper state of its electron was found by a search that began in PBEsol, and a hydrogen-like model with a calculated band mass of 0.27 free-electron masses binds it by under 0.01 eV. No negative state was found to be stable in the gap (though the crossing (+1/−1) lies only 0.01 eV inside the conduction band).", "At a charge of +1, it has 6 Ag at 3.23 to 4.15 Å, 6 Te at 3.24 to 3.69 Å and 2 Tl at 3.87 to 3.91 Å, where Tl had 6 Ag at 3.35 to 3.96 Å, 6 Te at 3.46 to 3.64 Å and 2 Tl at 3.69 Å.", "At a charge of −1 it or the atoms near it can rearrange, but the best such structure that was found misses being stable by 0.03 eV where it comes nearest: it has 5 Ag at 2.91 to 3.91 Å, 3 Te at 3.16 to 3.44 Å and 2 Tl at 3.54 to 3.80 Å, where Tl had 6 Ag at 3.35 to 3.96 Å, 6 Te at 3.46 to 3.64 Å and 2 Tl at 3.69 Å (of which 1 Ag is now 3.76 Å away and 3 Te are now 3.92 to 4.13 Å away), and lies 0.6 Å off the site, and one Ag atom has moved 1.2 Å towards the defect's site.", "At a charge of −3 at least one starting structure didn't settle, or rearranged the whole cell, and is left out. Spin–orbit coupling is left out, and could move a level in the 6p shell of Pb by half an eV or more, though hardly one in its 6s shell.", "With the Fermi level at the valence-band top, the formation energy is 3.52 eV at a charge of −2 and 4.79 eV at −3. By these runs those charges are never stable, and in a larger cell the defect may not keep them."], "on_the_method": {"known_error": "Twenty donors' levels were 0.15 eV from measured ones on average, but the seven deeper than 0.1 eV were 0.4 off and the worst 1.4; formation energies were 0.5 eV off for Schottky and Frenkel pairs, nearly all in halides, and a like calculation of neutral oxygen vacancies was 0.8 eV off."}}, "run_times": {"this_property": ["Our DFT code, r²SCAN single point, 2 runs (12 atoms): 9 s (45 k-points) and 13 s (128 k-points) on 4 vCPUs (Intel Xeon 6975P-C).", "Our DFT code, r²SCAN single point with band energies, 5 runs (12 atoms, 72 k-points): from 12 s (bands at 10 k-points) to 38 s (bands at 87 k-points) on 4 vCPUs, summing to 1.9 min.", "Our DFT code, HSE06 single point with band energies (12 atoms, 54 k-points, bands at 8 k-points): 5.2 min on 16 vCPUs (AMD EPYC).", "Our DFT code, HSE06 single point (12 atoms, 54 k-points): 2.1 min on 16 vCPUs (AMD EPYC).", "Our DFT code, r²SCAN single point with band energies (12 atoms, 72 k-points, bands at 4 k-points): 17 s on 4 vCPUs (AMD EPYC).", "Our DFT code, r²SCAN DFPT Γ-point phonons, permittivity and Born charges with their ground state (12 atoms, 72 k-points, 270-point k-mesh for the density and further k-points of its own for the field's response): 3.3 min on 16 vCPUs (AMD EPYC).", "pydefect, finite-size charge corrections, 24 runs: 2 to 3 s each on 4 vCPUs, summing to 56 s.", "Its runs, timed or not, include those on the perfect crystal, and any on an element, but not those behind its hull of competing phases."]}}